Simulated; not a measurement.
{"material": "Ag(111) on Nb-ended Nb₂AlC(0001) (211 MAX structure)", "family": "metal films on conducting carbides and nitrides", "design": {"metal": "Ag(111)", "substrate": "Nb2AlC(0001):Nb"}, "interface": "Ag(111) on Nb-ended Nb₂AlC(0001) (211 MAX structure)", "metal_structure": "fcc", "model": "A clean film on a clean face, at 0 K. It is strained to a common cell with at least six of its atoms to a layer, and never to a smaller one or a multiple of that, even where the two lattices match, so it usually meets the face at many different sites. The work of adhesion is the work to part them, or twice the metal's surface energy if that is less. The contact angle follows from it by the Young–Dupré equation.", "method": "r²SCAN+rVV10 with PAW at 450 eV, in the DFT code. The learned potential PET-MAD searched for the face's reconstruction and the film's placing, and DFT relaxed the lowest that it found, with the ceramic's lower half held and the film's outer layers rigid. There is no dipole correction. Each material's crystal and surface energy, and an insulator's band edges, were calculated once beforehand, and aren't among this design's timed runs.", "check_against_measurements": {"summary": "The work of adhesion was compared with published wetting, mostly read at second hand (Samsonov 1980, Xiao 1996, Nicholas 1998, Frage 2002, and others). Nearly all is of liquid drops, whose works were divided by 0.78, the median ratio of the liquids' measured tensions to the calculated surface energies. Only six pairs on these crystals were scored, too few for a verdict. Changes between Ag, Cu, Co and Ni on TiN were 0.89 J/m² off, against 1.68 for predicting none. The one change of substrate was 2.7 J/m² off, against a single doubtful angle for Co on ZrN, so the least change is supported only for a change of metal. On TiN and TiC, Ag, Cu, Co and Sn came out 0.5 to 1.2 J/m² too high. Pairs that reacted in the laboratory or were disputed were left out, though some are allowed here, such as Co on TiC. The angle was not scored, and the height is unchecked. Those six are all on the rock salt structure. Two that were found later, Cu on Mo₂C and Ag on Ti₂SnC, were missed by 0.1 and 0.2 J/m². The second was calculated to wet fully, so its value is just twice silver's surface energy. The other structures are unchecked, as are films of Sb, Bi and compounds.", "properties": {"work of adhesion": {"bar": "missed, with an error in a change of 1.30 J/m² where at most 0.45 was allowed, on 4 independent changes where 8 were needed", "least_change_taken_as_resolved": "1.5 J/m²"}}}, "warnings": ["This face's ending names its highest atoms, or an ionic crystal's highest cation, which needn't make up its whole outer plane."], "work_of_adhesion_J_per_m2": 2.48, "work_to_part_J_per_m2": 3.25, "work_to_part_before_sides_relax_J_per_m2": 3.35, "work_to_part_by_PET_MAD_J_per_m2": 2.96, "given_back_as_sides_relax_J_per_m2": {"film": 0.07, "ceramic": 0.02}, "contact_angle_degrees": 0, "metal_surface_energy_J_per_m2": 1.24, "ceramic_surface_energy_mean_of_both_faces_J_per_m2": 2.66, "first_layer_above_highest_ceramic_atom_angstrom": 2.49, "first_layer_to_nearest_ceramic_atom": {"Ag–Nb": {"least_angstrom": 2.73, "mean_angstrom": 2.83, "film_atoms": 12, "film_atoms_near_the_least": 12, "near_means_within_angstrom": 0.35}, "Ag–C": {"least_angstrom": 3.66, "mean_angstrom": 3.87, "film_atoms": 12, "film_atoms_near_the_least": 11, "near_means_within_angstrom": 0.35}, "Ag–Al": {"least_angstrom": 7.31, "mean_angstrom": 7.34, "film_atoms": 12, "film_atoms_near_the_least": 12, "near_means_within_angstrom": 0.35}}, "in_the_top_angstrom_of_a_cell_of_the_bare_face": "1 Nb", "area_angstrom2": 83.2, "film_principal_strains": [0.0348, -0.0687], "angle_as_laid_between_film_shortest_in_plane_bond_and_face_shortest_repeat_degrees": 13.9, "k_mesh": [3, 3, 1], "crystals": ["Nb₂AlC is indexed in P63/mmc, with a = 3.099 Å, c = 13.924 Å, as DFT relaxed it. It started from the Materials Project's entry mp-996162, which PET-MAD relaxed first."], "structure_relaxed_by_PET_MAD": {"cell_angstrom": [[6.198, 5.368, 0.0], [-9.297, 5.368, 0.0], [0.0, 0.0, 32.437]], "elements": ["Nb", "Nb", "Nb", "Nb", "Nb", "Nb", "Nb", "Nb", "Nb", "Nb", "C", "C", "C", "C", "C", "C", "C", "C", "C", "C", "Nb", "Nb", "Nb", "Nb", "Nb", "Nb", "Nb", "Nb", "Nb", "Nb", "Al", "Al", "Al", "Al", "Al", "Al", "Al", "Al", "Al", "Al", "Nb", "Nb", "Nb", "Nb", "Nb", "Nb", "Nb", "Nb", "Nb", "Nb", "C", "C", "C", "C", "C", "C", "C", "C", "C", "C", "Nb", "Nb", "Nb", "Nb", "Nb", "Nb", "Nb", "Nb", "Nb", "Nb", "Al", "Al", "Al", "Al", "Al", "Al", "Al", "Al", "Al", "Al", "Ag", "Ag", "Ag", "Ag", "Ag", "Ag", "Ag", "Ag", "Ag", "Ag", "Ag", "Ag", "Ag", "Ag", "Ag", "Ag", "Ag", "Ag", "Ag", "Ag", "Ag", "Ag", "Ag", "Ag", "Ag", "Ag", "Ag", "Ag", "Ag", "Ag", "Ag", "Ag", "Ag", "Ag", "Ag", "Ag", "Ag", "Ag", "Ag", "Ag", "Ag", "Ag", "Ag", "Ag", "Ag", "Ag", "Ag", "Ag"], "positions_angstrom": [[-0.058, 8.943, 17.195], [-4.651, 6.247, 17.196], [1.551, 6.257, 17.209], [-3.127, 3.606, 17.199], [-1.564, 6.213, 17.18], [4.667, 6.288, 17.198], [0.028, 3.546, 17.203], [-3.091, 8.932, 17.175], [-7.747, 6.267, 17.206], [3.168, 3.567, 17.203], [-6.203, 5.361, 15.97], [-4.635, 8.033, 15.942], [1.531, 8.047, 15.998], [-3.11, 5.361, 15.936], [-1.557, 8.018, 15.953], [-1.556, 2.698, 15.986], [0.01, 5.35, 15.984], [-3.096, 10.733, 15.979], [1.579, 2.686, 15.982], [3.108, 5.367, 15.999], [-4.658, 4.454, 14.704], [-3.099, 7.147, 14.689], [3.1, 7.155, 14.722], [-1.538, 4.461, 14.705], [0.008, 7.144, 14.71], [0.006, 1.791, 14.711], [1.563, 4.472, 14.719], [-1.553, 9.836, 14.701], [-6.2, 7.149, 14.701], [4.649, 4.48, 14.707], [-6.202, 3.571, 12.449], [-4.654, 6.255, 12.446], [1.553, 6.259, 12.452], [-3.101, 3.572, 12.452], [-1.545, 6.256, 12.446], [-1.552, 0.9, 12.454], [0.006, 3.578, 12.452], [-3.103, 8.948, 12.447], [-7.752, 6.262, 12.45], [3.098, 3.581, 12.45], [-4.648, 4.473, 10.206], [-3.099, 7.157, 10.206], [-3.099, 1.789, 10.206], [-1.55, 4.473, 10.206], [0.0, 7.157, 10.206], [0.0, 1.789, 10.206], [1.55, 4.473, 10.206], [-7.747, 4.473, 10.206], [-6.198, 7.157, 10.206], [4.648, 4.473, 10.206], [-6.197, 5.368, 8.96], [-4.647, 8.052, 8.96], [-4.647, 2.684, 8.96], [-3.098, 5.368, 8.96], [-1.548, 8.052, 8.96], [-1.548, 2.684, 8.96], [0.001, 5.368, 8.96], [-9.296, 5.368, 8.96], [1.551, 2.684, 8.96], [3.1, 5.368, 8.96], [-6.195, 3.58, 7.708], [-4.646, 6.263, 7.708], [1.552, 6.263, 7.708], [-3.096, 3.58, 7.708], [-1.547, 6.263, 7.708], [-1.547, 0.896, 7.708], [0.003, 3.58, 7.708], [-3.096, 8.947, 7.708], [-7.745, 6.263, 7.708], [3.102, 3.58, 7.708], [-4.648, 4.473, 5.5], [-3.099, 7.157, 5.5], [-3.099, 1.789, 5.5], [-1.549, 4.473, 5.5], [0.0, 7.157, 5.5], [0.0, 1.789, 5.5], [1.55, 4.473, 5.5], [-7.747, 4.473, 5.5], [-6.198, 7.157, 5.5], [4.649, 4.473, 5.5], [-2.091, 9.902, 19.687], [-0.016, 11.636, 19.687], [-3.027, 12.46, 19.685], [-5.644, 13.299, 19.726], [1.019, 9.001, 19.754], [2.047, 13.378, 19.677], [-1.068, 14.272, 19.742], [-3.723, 15.316, 19.722], [2.977, 10.814, 19.66], [-5.089, 10.548, 19.746], [-1.594, 16.997, 19.958], [5.036, 12.723, 19.702], [-0.86, 8.818, 22.142], [1.211, 10.593, 22.142], [-1.661, 11.483, 22.128], [-4.525, 12.302, 22.169], [-7.351, 13.24, 22.233], [3.282, 12.362, 22.119], [0.415, 13.248, 22.108], [-2.503, 14.134, 22.173], [-5.299, 15.01, 22.138], [2.5, 15.019, 22.139], [-0.389, 15.878, 22.229], [-3.267, 16.832, 22.214], [0.32, 7.694, 24.584], [2.386, 9.484, 24.584], [-0.454, 10.378, 24.584], [-3.295, 11.273, 24.584], [-6.136, 12.168, 24.584], [4.452, 11.273, 24.584], [1.612, 12.168, 24.584], [-1.229, 13.062, 24.584], [-4.07, 13.957, 24.584], [3.677, 13.957, 24.584], [0.837, 14.851, 24.584], [-2.004, 15.746, 24.584], [-2.09, 10.08, 26.937], [-0.024, 11.869, 26.937], [-2.865, 12.764, 26.937], [-5.706, 13.658, 26.937], [0.751, 9.185, 26.937], [2.042, 13.658, 26.937], [-0.799, 14.553, 26.937], [-3.64, 15.448, 26.937], [2.817, 10.975, 26.937], [-4.931, 10.975, 26.937], [-1.574, 17.237, 26.937], [4.883, 12.764, 26.937]]}, "structure_relaxed_by_DFT": {"cell_angstrom": [[6.198, 5.368, 0.0], [-9.297, 5.368, 0.0], [0.0, 0.0, 32.437]], "elements": ["Nb", "Nb", "Nb", "Nb", "Nb", "Nb", "Nb", "Nb", "Nb", "Nb", "C", "C", "C", "C", "C", "C", "C", "C", "C", "C", "Nb", "Nb", "Nb", "Nb", "Nb", "Nb", "Nb", "Nb", "Nb", "Nb", "Al", "Al", "Al", "Al", "Al", "Al", "Al", "Al", "Al", "Al", "Nb", "Nb", "Nb", "Nb", "Nb", "Nb", "Nb", "Nb", "Nb", "Nb", "C", "C", "C", "C", "C", "C", "C", "C", "C", "C", "Nb", "Nb", "Nb", "Nb", "Nb", "Nb", "Nb", "Nb", "Nb", "Nb", "Al", "Al", "Al", "Al", "Al", "Al", "Al", "Al", "Al", "Al", "Ag", "Ag", "Ag", "Ag", "Ag", "Ag", "Ag", "Ag", "Ag", "Ag", "Ag", "Ag", "Ag", "Ag", "Ag", "Ag", "Ag", "Ag", "Ag", "Ag", "Ag", "Ag", "Ag", "Ag", "Ag", "Ag", "Ag", "Ag", "Ag", "Ag", "Ag", "Ag", "Ag", "Ag", "Ag", "Ag", "Ag", "Ag", "Ag", "Ag", "Ag", "Ag", "Ag", "Ag", "Ag", "Ag", "Ag", "Ag"], "positions_angstrom": [[-0.059, 8.959, 17.167], [-4.652, 6.254, 17.145], [1.55, 6.256, 17.176], [-3.122, 3.607, 17.16], [-1.572, 6.219, 17.143], [4.649, 6.279, 17.159], [0.017, 3.548, 17.162], [-3.101, 8.93, 17.138], [-7.75, 6.268, 17.163], [3.145, 3.554, 17.162], [-6.206, 5.36, 15.952], [-4.645, 8.036, 15.925], [1.527, 8.048, 15.991], [-3.107, 5.36, 15.921], [-1.563, 8.03, 15.948], [-1.554, 2.694, 15.971], [0.006, 5.36, 15.972], [-3.108, 10.734, 15.967], [1.568, 2.683, 15.958], [3.093, 5.362, 15.98], [-4.66, 4.455, 14.695], [-3.1, 7.146, 14.681], [3.093, 7.156, 14.71], [-1.541, 4.459, 14.693], [0.0, 7.147, 14.706], [-0.0, 1.788, 14.698], [1.554, 4.471, 14.708], [-1.558, 9.836, 14.692], [-6.205, 7.149, 14.689], [4.643, 4.478, 14.694], [-6.204, 3.57, 12.444], [-4.653, 6.25, 12.44], [1.552, 6.26, 12.449], [-3.099, 3.571, 12.446], [-1.54, 6.256, 12.442], [-1.555, 0.901, 12.447], [0.008, 3.577, 12.444], [-3.104, 8.947, 12.441], [-7.754, 6.26, 12.442], [3.096, 3.579, 12.444], [-4.648, 4.473, 10.206], [-3.099, 7.157, 10.206], [-3.099, 1.789, 10.206], [-1.55, 4.473, 10.206], [0.0, 7.157, 10.206], [0.0, 1.789, 10.206], [1.55, 4.473, 10.206], [-7.747, 4.473, 10.206], [-6.198, 7.157, 10.206], [4.648, 4.473, 10.206], [-6.197, 5.368, 8.96], [-4.647, 8.052, 8.96], [-4.647, 2.684, 8.96], [-3.098, 5.368, 8.96], [-1.548, 8.052, 8.96], [-1.548, 2.684, 8.96], [0.001, 5.368, 8.96], [-9.296, 5.368, 8.96], [1.551, 2.684, 8.96], [3.1, 5.368, 8.96], [-6.195, 3.58, 7.708], [-4.646, 6.263, 7.708], [1.552, 6.263, 7.708], [-3.096, 3.58, 7.708], [-1.547, 6.263, 7.708], [-1.547, 0.896, 7.708], [0.003, 3.58, 7.708], [-3.096, 8.947, 7.708], [-7.745, 6.263, 7.708], [3.102, 3.58, 7.708], [-4.648, 4.473, 5.5], [-3.099, 7.157, 5.5], [-3.099, 1.789, 5.5], [-1.549, 4.473, 5.5], [0.0, 7.157, 5.5], [0.0, 1.789, 5.5], [1.55, 4.473, 5.5], [-7.747, 4.473, 5.5], [-6.198, 7.157, 5.5], [4.649, 4.473, 5.5], [-2.096, 9.877, 19.622], [-0.01, 11.584, 19.629], [-3.063, 12.42, 19.588], [-5.683, 13.248, 19.675], [1.015, 8.954, 19.719], [2.036, 13.348, 19.607], [-1.081, 14.201, 19.693], [-3.764, 15.274, 19.675], [2.954, 10.787, 19.578], [-5.11, 10.496, 19.682], [-1.627, 16.927, 19.904], [5.01, 12.703, 19.665], [-0.872, 8.827, 22.073], [1.216, 10.577, 22.063], [-1.67, 11.491, 22.034], [-4.526, 12.304, 22.085], [-7.352, 13.214, 22.152], [3.267, 12.368, 22.03], [0.421, 13.231, 22.028], [-2.513, 14.138, 22.09], [-5.319, 15.011, 22.058], [2.491, 15.025, 22.05], [-0.382, 15.86, 22.151], [-3.288, 16.835, 22.139], [0.335, 7.718, 24.458], [2.401, 9.508, 24.458], [-0.439, 10.402, 24.458], [-3.28, 11.297, 24.458], [-6.121, 12.192, 24.458], [4.467, 11.297, 24.458], [1.627, 12.192, 24.458], [-1.214, 13.086, 24.458], [-4.055, 13.981, 24.458], [3.693, 13.981, 24.458], [0.852, 14.875, 24.458], [-1.989, 15.77, 24.458], [-2.075, 10.104, 26.811], [-0.009, 11.893, 26.811], [-2.85, 12.788, 26.811], [-5.69, 13.682, 26.811], [0.766, 9.209, 26.811], [2.057, 13.682, 26.811], [-0.784, 14.577, 26.811], [-3.624, 15.472, 26.811], [2.832, 10.999, 26.811], [-4.916, 10.999, 26.811], [-1.558, 17.261, 26.811], [4.898, 12.788, 26.811]]}, "work_of_adhesion_is_capped": "The calculated work to part is larger than the metal's own work of cohesion, so the work of adhesion is the latter. The work to part is the interface's, and a margin of under about 0.1 J/m² doesn't settle which would break first.", "run_times": ["search of a film's placings with PET-MAD (128 atoms): 56 s on 16 vCPUs (AMD EPYC).", "r²SCAN+rVV10 relaxation of a slab, 5 runs (48 to 128 atoms): 38 to 307 s each on 16 vCPUs (AMD EPYC, Intel Xeon)."]}